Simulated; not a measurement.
{"formula": "Y2CrB6", "space_group": "Pbam", "property": "orbital make-up of the electronic states", "method": {"name": "r²SCAN, with Löwdin's projections of the states", "program": "our DFT code", "known_error": "In our tests on 61 crystals, our DFT code and VASP agreed within 0.05 eV on a centre and 1 point on a share nine times in ten, but another choice of orbitals often changes a share by 10 to 60% of itself, and typically moves a centre by 0.1 eV, or by 0.3 for an early metal's d and 0.7 for a metal's p."}, "notes": ["Our DFT code projects the states on free atoms' orbitals, made orthogonal by Löwdin's method, and our own script averages over energy, so counts and shares are approximate.", "A shell's centre is the mean energy of the middle 80% of its filled states, over all its element's atoms, and its marks are the means around their 10% and 90% points. Its count includes its share of the bonds, so a formally empty shell has one too.", "Energies are from the Fermi level, and states are counted down to −17 eV. A shell may have gaps between its marks, so its centre is a mean and needn't be a level. Weight in a distant band can pull a mark far out, and the centre too.", "Densities of states are of both spins, and are converged to about 5%, except beside narrow peaks and in dips. Those at the Fermi level are averaged over about 0.1 eV, so beside a steep edge they take in its tail.", "The rest of the states lies in shells that aren't named, such as most elements' outer s, or in no orbital, as between the atoms. Most metals' empty p shells aren't projected on, so their neighbours' counts and shares take in part of that weight.", "The d shell of Y is wide enough to take in part of the neighbours' states, so its weight in the filled states and at the Fermi level can be too high.", "The remaining notes are on the crystal's structure and ground state.", "r²SCAN puts the magnetic metals Cr, Fe and Co too low in energy beside many of their compounds, so one that has been made can seem unstable, most of all where that element is among its competing phases.", "r²SCAN can give a metal moments that are too large, or that the real one lacks, and can choose the wrong order."], "caution": "The crystal's structure or ground state is in some doubt; see the notes after the results.", "structure": {"cell": {"a": 9.196, "b": 11.564, "c": 3.603}, "sites": [["Y", "4g", 0.0579, 0.1296, 0], ["Y", "4g", 0.1763, 0.4146, 0], ["Cr", "4g", 0.1391, 0.6795, 0], ["B", "4h", 0.0166, 0.2886, 0.5], ["B", "4h", 0.053, 0.5672, 0.5], ["B", "4h", 0.1048, 0.9705, 0.5], ["B", "4h", 0.1317, 0.8139, 0.5], ["B", "4h", 0.2092, 0.2352, 0.5], ["B", "4h", 0.2531, 0.0817, 0.5]], "relaxed_in": "r²SCAN", "starting_structure": "a guess, made by putting other elements into a known structure and scaling its cell"}, "values": {"filled_shells": {"Y 4d": {"electrons_per_atom": 2.0, "centre_eV": -3.44, "lower_mark_eV": -9.0, "upper_mark_eV": -0.6}, "Cr 3d": {"electrons_per_atom": 4.9, "centre_eV": -2.15, "lower_mark_eV": -5.4, "upper_mark_eV": -0.6}, "B 2p": {"electrons_per_atom": 2.5, "centre_eV": -3.72, "lower_mark_eV": -8.3, "upper_mark_eV": -1.3}}, "states_at_the_fermi_level_per_eV_per_atom": 0.23, "mean_states_per_eV_per_atom_in_ranges_from_the_fermi_level": {"−1.5 to 0 eV": 0.32, "−0.3 to 0 eV": 0.27, "0 to 0.3 eV": 0.17, "0 to 1.5 eV": 0.22}, "shares_at_the_fermi_level_percent": {"Cr 3d": 37, "Y 4d": 35, "B 2p": 24, "the rest": 4}, "states_at_the_fermi_level_per_eV_per_atom_of_its_element": {"Y 4d": 0.37, "Cr 3d": 0.77, "B 2p": 0.084}}, "ground_state": {"method": "r²SCAN", "program": "our DFT code", "energy_above_hull_meV_per_atom": 35, "magnetic_order": "antiferromagnetic", "kind_of_order_is_decided_in_this_method": false}, "notes_on_the_results": {"notes": ["Within 1.5 eV of the Fermi level the density of states, per eV and atom and averaged over about 0.1 eV, is highest (0.46) at the lower end of that range. Within 1.5 eV of the Fermi level it is lowest (0.13) at +0.40 eV.", "The remaining notes are on the crystal's structure and ground state.", "The magnetic order is undecided, since the lowest states are too close to rank with confidence."]}, "run_times": {"this_property": ["Our DFT code, r²SCAN single point with density of states (72 atoms, 90 k-points, 450-point k-mesh for the density of states, spin-polarised): 6.2 min on 16 vCPUs (AMD EPYC)."]}}